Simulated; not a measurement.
{"film": "TiSi", "face": "TiSi(210)", "precursor": "Ti(C6H6)2", "co_reactants": ["SiH4"], "abbreviations": {"C6H6": "benzene, C6H6"}, "about": "A calculated cycle of thermal atomic layer deposition (ALD), in growth on one face of the film itself, so it says nothing of nucleation on another material. Its values are calculated, and use a measurement only where they say so. The precursor and the process may never have been tried, and volatility wasn't calculated. * marks an adsorbed species, (g) a gas and (s) a solid. Formulas show which atoms are joined, and no multiple bonds.", "caveat": "In rev-vdW-DF2's tests of this slab with Cl, CO and an adatom, a finer k-mesh than the energies' moved an energy of adsorption by up to 0.005 eV (0.3%), a wider cell (where the site was the same) by 0.006 eV (0.4%), and more held layers by 0.03 eV (1.6%), where the percentages are of those energies' mean size.", "series": ["Thermal ALD on TiSi(210) with SiH4, in which the metal's precursor changes", "Thermal ALD on TiSi(210) from Ti(C6H6)2, in which the co-reactant changes", "Thermal ALD from Ti(C6H6)2 and SiH4, in which the film or its face changes"], "conditions": "Ti(C6H6)2 at 10 Pa for 2 s, then SiH4 at 100 Pa for 10 s, each followed by 5 s in vacuum.", "method": {"slab": "The slab was cut from the crystal at rev-vdW-DF2's lattice (a = 6.520, b = 3.632, c = 4.994 Å), and is 8.2 Å thick, with its lowest 56% of atoms held and Si outermost. In rev-vdW-DF2 it had the lowest surface energy of 38 endings of 9 low-index faces that aren't polar, each in its smallest cell, at chemical potentials midway between those of the film's equilibria with its two neighbouring solids.", "dft": "Plane-wave PAW DFT in our DFT code. Each adsorbed fragment and each step was calculated alone on a slab about 11 to 14 Å wide. Learned potentials proposed poses and paths, and rev-vdW-DF2 gave the structures and the adsorbates' harmonic vibrations. r²SCAN+rVV10, optB88-vdW and RPBE are single points on those. optB88-vdW is close kin to rev-vdW-DF2, so their agreement shows little. RPBE has no dispersion, and can leave a molecule unbound on those structures, which acts as a false barrier to its landing, so its kinetics means little for bulky precursors.", "network": "The steps were listed by rule: the loss of each ligand, the scissions of small fragments, chosen transfers of H and of ligands, and the ways to volatile products. A step outside that list may be faster. A metal complex or silane that any of our cycles doses is taken only in the pose in which it lands, even where a step makes it on the face. Some have a form that is lower by 0.2 to about 2 eV, so such a step can be far too slow. A larger ligand breaks down only by the one or two routes that a rough search with the learned potential PET-MAD found easiest, and takes H in one order. That choice matters: for one Ru precursor, adding other cycles' carbon fragments cut the growth 7 to 600 times, and the precursor's own deposition thousands of times.", "rates": "Harmonic transition-state theory, on the adsorbates' own modes less a saddle's lowest, with those under 50 cm⁻¹ raised to that, and ideal gases with their full entropy. There's no tunnelling, and equivalent paths count once. Diffusion and a molecule's landing in its adsorbed state are assumed to have no barrier. An atom joins or leaves a solid, with no barrier, as a bare adatom. On a flat face a lone one usually lies well above the solid, so the last ligand may leave more easily at a real step or island. A metal atom can also do so with one of the face's O, as at a kink, and in a further run with one halogen. Either can give etching, which may or may not be real. Where DFT's layers of a compound film's own elements, or of Al or Zn, gather into islands, atoms also pass straight between those and the solids, which can speed etching as well as growth, though a step's values are a lone adatom's. Other atoms first have to leave theirs.", "simulation": "Our own mean-field rate equations, with 15 sites a nm² and nothing fitted to measurements, ran from the clean face for up to 100 cycles. Residues can go on building up for thousands, so even a growth that isn't marked as still changing may later fall, or stop. By-products never return, one with a metal, Si or B but no C or H leaves no faster than its vapour pressure in that functional allows (where it isn't also a reactant, and the calculated solids and 100 Pa of O2 can make it up; RPBE's is often many powers of ten above the others', and can give false etching), and the face keeps its structure. In a cycle, residues stay on top and block the face, and a solid that their chemical potentials favour is only noted. The precursor was also run by itself, on the steps that all its cycles on this face share, and once more with its metal's carbides, nitrides, oxides and phosphides free to grow and one atomic layer of the film within reach. Any carbon of its own can also become graphite, with no barrier, in a third such run, and in no other. In those three its own O, and its N except on a nitride, are crowded as its other fragments are. No other solid has a surface of its own, so the model can miss the growth of an oxide that ends a real window. The cycles ended sooner only where they repeated exactly, or were very slow to integrate. Any others are marked as still changing if their deposit varied by over 5% plus 0.005 atoms a nm² in the last 30, unless they swing. A swing's mean can depend on the time steps. The metal and each calculated compound of the film's two elements can grow, with no barrier to nucleation or to mixing, though a bare metal atom reaches a compound only through its pure solid, and one atomic layer of the earlier film can react in each cycle, or in the whole of a reactant's run by itself. Many windows rest on that depth. Si or B that nothing takes up stays adsorbed, so its dose limits itself by assumption. Bare foreign adatoms that are under 1e-20 a site name no solid, unless the face also holds islands of them, or bare carbon chains.", "crowding": "A fragment's binding weakens as in DFT's layers of it, or of one with the same two or more atoms other than H, and steeply beyond the densest, which a small cell can make too sharp for a large ligand. Any other, and NH3, is raised by the layer's spreading pressure times its van der Waals footprint, and if it's volatile by at most its binding. Any attraction in DFT's layers is left out, unless single atoms gather into islands. A gas with a calculated vapour pressure counts as volatile above 1e-4 Pa, a sharp switch that can itself start or stop the growth. Only this cycle's own layers lend their curves, so another cycle on this face may crowd the same fragment differently. A molecule that may lie on top of the layer takes almost no room, so one that evaporates slowly can pile up past a layer. A metal complex's saddle is raised as its reactants are, and any other by the mean of its two sides. There are no hydrogen bonds between unlike species, so NH3 and H2O are hindered too much. In 5678 of our rev-vdW-DF2 calculations of a fragment or a saddle in a layer of another, made after this rule was chosen, the mean rise was 0.52 eV, and 0.80 eV by this rule, whose mean error was 0.50 eV (77% of the rises' mean size). 40% of those layers were of O, CO, Cl or F, and 75% on pure metals. A full layer can jam, since a step's products need their whole size in it, which can give a false lack of growth. Growth can be very sensitive to those sizes: making one residue 7% smaller cut one cycle's a hundredfold, and giving fragments that differ only in H their own sizes, in place of one, moved some onsets by over 200 K, in several functionals alike. The model also assumes that H crowds only H, that bare metal atoms crowd only each other, that a co-reactant's own O, N, halogen, Si, B, Al or Zn species crowd only each other (but for O beside a halide or oxide precursor), and that all the rest crowd each other. In DFT's layers those groups do crowd each other. The assumption stands in for a real layer's defects and for reactions on top of it, so the groups' amounts can add up to more than a real face holds. One further run has a single group. Where a layer was calculated in two cells, and its lone fragment binds more strongly in the wider one than in the narrower, that gain is left out, as is any smaller repulsion."}, "checks_against_measurements": ["This model missed our pass mark against published processes (70% of each outcome right, and temperatures within 50 K, better than guessing their median and 75% in order). So did an earlier version, whose cases guided its changes. It ran at its own doses, on flat faces, and is fitted to no case, but wasn't built blind to any. Growth counted, self-limited or not, at any temperature that the paper tried, unless one foreign solid stayed favoured. The figures are rev-vdW-DF2's. Its new cases are too few for a pass. Of 6 processes that grew the metal, it grew it in 3, but all of those are just old cases with one more dose. In 6 that grew an oxide or a nitride, it grew no metal, but nothing else either. For 7 precursors, its temperatures of decomposition were a mean 219 K from the published ones (42% of the absolute temperature; +162 K with its sign), or 120 K (23%; +40 K) if their carbon can become graphite, against 85 K for guessing their median. Many of the published ones are only upper bounds, and one is disputed. On the old cases, which are no test of the changes, it grew the metal in 19 of the 24 that did (RPBE in 4, and rev-vdW-DF2 in 2 if every adsorbate crowds every other), and wrongly in 3 of the 11 that didn't. It was off by 78 K (16%; +58 K) in 18 lowest reported temperatures of growth, against 47 K for guessing, and by 267 K (50%; +255 K) in 8 of decomposition, or 126 K (24%; +37 K) with graphite, against 86 K. Temperatures outside 50 to 650 °C count as those ends, and without graphite 9 of the 15 precursors didn't decompose below 650 °C. Most of the processes that grew the metal burn the ligands of Ru, Rh or Ir, and none confirms the model's growth from a chloride, or of a silicide or an aluminide.", "The model also missed our pass mark on published processes for Co, Cu, Ni, Pt, W and four nitrides, with no silicide or aluminide among them. They were listed beforehand, but the model was then changed after runs on closely related cycles, and a few weren't calculated. In rev-vdW-DF2 it grew the metal in 13 of 15 that did (7 if every adsorbate crowds every other, and 4 in RPBE), though two of those were only a Cu precursor's own decomposition. The count stayed at 13 until more of nitrogen's steps were added, which made it 14, but that came after these results had been seen, so the gain is no test. It grew the metal in just 2 of 12 more that had been set aside as poorer tests. It grew a conducting nitride in 2 of 10 that did, and only from 450 °C. Of 28 that gave an oxide, another nitride or nothing, it wrongly grew the conductor in 11 (4 with that crowding), and nothing in 14. With O₂ or O₃ as the only co-reactant, all 12 processes of Co, Cu, Ni and W really gave oxides, but it gave the metal in 7. It was off by a mean 122 K (23% of the absolute temperature; +89 K with its sign) in 11 lowest reported temperatures of growth, most of all on the nitrides, against 79 K for guessing their median. In 11 temperatures of decomposition, many only bounds and none on Cu or Ni, it was off by 264 K (51%; +264 K), or 135 K (26%; +84 K) with graphite, against 66 K. Those figures count as 650 °C the 2 that didn't grow below that, and the 7 that didn't decompose (1 with graphite).", "Against the tabulated enthalpies of 26 whole reactions of 12 precursors (halides, carbonyls and RuO₄), for each molecule of precursor, the mean absolute error was 1.57 eV (47% of the mean size) in rev-vdW-DF2, 1.59 (47%) in r²SCAN+rVV10, 1.94 (57%) in optB88-vdW and 1.76 (52%) in RPBE. Every one was too far uphill in every method, so the methods' spread doesn't show this error. VASP repeated three of them in all but RPBE, and was a further 0.05 to 0.36 eV uphill (2% to 13% of the error). In rev-vdW-DF2, 93 differences between them of over 0.3 eV (5.1 on average) were 15% off, and 95% had the right sign. So rev-vdW-DF2 missed our pass mark (0.5 eV and 15%). For 3 that burn two precursors' ligands, the mean absolute error was 5.53 eV (8.9% of the mean size) in rev-vdW-DF2, 4.46 (7.1%) in r²SCAN+rVV10, 5.67 (9.1%) in optB88-vdW and 4.88 (7.8%) in RPBE. So rev-vdW-DF2 missed our pass mark (the same).", "Against 15 barriers of small molecules on Ru, Rh, Ir and NiAl, derived from measurements (three are those of functionals that match molecular beams, one of them RPBE), the mean absolute error was 0.41 eV (46% of the mean size) in rev-vdW-DF2, 0.50 (55%) in r²SCAN+rVV10, 0.35 (39%) in optB88-vdW and 0.16 (18%) in RPBE. On average rev-vdW-DF2 put the 7 from the gas 0.56 eV (77%) too low, the 5 splittings on the surface 0.29 eV (31%) too low and the 3 recombinations 0.28 eV (22%) too high. In rev-vdW-DF2, 29 differences between them of over 0.2 eV (0.87 on average) were 58% off, and 86% had the right sign. So rev-vdW-DF2 missed our pass mark (0.2 eV and 25%, with differences under 50% off and 85% right in sign). RPBE met it. Trends between faces are barely tested. No measured case had a halogen, a precursor or a large ligand, or was on Mo or a silicide.", "Against 9 binding energies of H, O and small molecules on Ru, Rh and Ir, derived from measurements, the mean absolute error was 0.33 eV (29% of the mean size) in rev-vdW-DF2, 0.49 (43%) in r²SCAN+rVV10, 0.33 (29%) in optB88-vdW and 0.29 (25%) in RPBE. In rev-vdW-DF2, all of them were too strong. RPBE's error is mostly that of NH₃ and two alkanes, which it binds too weakly or not at all. In rev-vdW-DF2, 7 differences between them of over 0.2 eV (0.61 on average) were 25% off, and 100% had the right sign. So rev-vdW-DF2 missed our pass mark (0.2 eV and 25%, with differences under 50% off and 85% right in sign). Trends between faces are barely tested. No measured case had a halogen, a precursor or a large ligand, or was on Mo or a compound."], "this_network": {"fragments": 57, "steps": {"with a saddle": 67, "with no saddle on their lowest proposed path": 1, "with an estimated top": 1}, "layers": 11}, "how_steps_are_given": "Each functional's list is the reaction energy and the barrier (electronic, in eV), and log10 of the rate constant per second at 200, 300 and 400 °C. All are for the bare face, and count from reactants that lie apart, so crowding changes them. A rate is the constant times each reactant's coverage, and a landing's is for one site at its dose's pressure. The bonds and the prefactor are rev-vdW-DF2's, and the prefactor goes with the electronic barrier at 300 °C. The lists of fastest steps rank only scissions, chosen transfers and desorption, and not additions or most other reverse steps, which may be faster.", "cycle": {"simulation": "rev-vdW-DF2's at 400 °C", "outcome": "no growth of TiSi, with solid SiC favoured", "route": "A closed route for one unit of film, which doesn't run at any useful rate. It's pieced together from the commonest steps in any of that simulation's cycles, with a preference for taking up a co-reactant and for ordinary by-products.", "net": {"reaction": "Ti(C6H6)2(g) + SiH4(g) → TiSi(s) + 2 C6H6(g) + 2 H2(g)", "electronic energy, and free energy at 200, 300 and 400 °C with each gas at 1 bar, in eV": {"rev-vdW-DF2": [-1.64, -2.78, -3.01, -3.24], "r²SCAN+rVV10": [-1.61, -2.74, -2.97, -3.2], "optB88-vdW": [-1.55, -2.69, -2.91, -3.14], "RPBE": [-1.94, -3.07, -3.3, -3.53]}, "agreement": "The functionals agree on the sign at 300 °C, where they differ by up to 0.39 eV, or 13% of its mean size.", "by_other_methods": {"about": "Enthalpy at 298 K, partly from measurement. The gases and the solid's free atoms are in each method, in Gaussians, with rev-vdW-DF2's vibrations. The atoms condense by their elements' measured enthalpies of sublimation (CRC Handbook, 2000), and a compound forms from its elements in rev-vdW-DF2. It has no spin–orbit coupling, whose lowering of a heavy atom would put deposition further downhill. No rate or simulation uses it. Against the tabulated enthalpies of 12 reductions of gaseous halides and oxides by H₂, the mean absolute error was 0.46 eV (20% of the mean size) in ωB97M-V, 0.55 (23%) in ωB97M(2) and 0.35 (15%) in CCSD(T). So ωB97M-V missed our pass mark (0.5 eV and 15%). On the 26 reactions by which the slabs' methods were checked, the mean absolute error was 0.72 eV (21% of the mean size) in ωB97M-V, 0.85 (25%) in ωB97M(2) and 0.32 (9.4%) in CCSD(T). On the 3 that burn ligands, the mean absolute error was 1.68 eV (2.7% of the mean size) in ωB97M-V, 1.68 (2.7%) in ωB97M(2) and 0.32 (2.1%) in CCSD(T) (on the 1 that gave a value). No scored case had Rh or Ir.", "enthalpy_at_25_°C_eV": {"CCSD(T)": -1.63, "ωB97M-V": -2.53, "ωB97M(2)": -1.76}}}, "doses": [{"dose": "Ti(C6H6)2", "sum": "Ti(C6H6)2(g) → Ti(cyclo[CCHCHCHCHCH])* + CCHCHCHCC* + 2 H2(g)", "steps": [{"step": "Ti(C6H6)2(g) → Ti(C6H6)2*", "rev-vdW-DF2": [-1.03, 0.0, 3.8, 3.7, 3.7], "r²SCAN+rVV10": [-1.09, 0.0, 3.8, 3.7, 3.7], "optB88-vdW": [-1.11, 0.0, 3.8, 3.7, 3.7], "RPBE": [0.09, 0.09, -1.6, -1.2, -0.8]}, {"step": "Ti(C6H6)2* → Ti(cyclo[CCHCHCHCHCH])(C6H6)* + H*", "rev-vdW-DF2": [-0.67, 0.26, 10.1, 10.3, 10.4], "r²SCAN+rVV10": [-0.58, 0.38, 8.8, 9.3, 9.6], "optB88-vdW": [-0.49, 0.39, 8.6, 9.1, 9.4], "RPBE": [0.49, 1.09, 1.2, 3.0, 4.2], "bonds_at_the_saddle": "C–H 1.46 Å", "log10_prefactor": 12.6}, {"step": "Ti(cyclo[CCHCHCHCHCH])(C6H6)* → Ti(C6H6)* + cyclo[CCHCHCHCHCH]*", "rev-vdW-DF2": [0.04, 0.35, 8.5, 9.2, 9.6], "r²SCAN+rVV10": [-0.05, 0.35, 8.5, 9.1, 9.6], "optB88-vdW": [-0.07, 0.32, 8.7, 9.4, 9.8], "RPBE": [-0.43, 0.31, 8.8, 9.5, 9.9], "bonds_at_the_saddle": "Ti–C 3.23 Å", "log10_prefactor": 12.2}, {"step": "Ti(C6H6)* → Ti(cyclo[CCHCHCHCHCH])* + H*", "rev-vdW-DF2": [-0.08, 1.06, 2.8, 4.5, 5.7], "r²SCAN+rVV10": [-0.05, 1.14, 1.9, 3.8, 5.2], "optB88-vdW": [0.06, 1.11, 2.3, 4.1, 5.4], "RPBE": [0.33, 1.15, 1.8, 3.7, 5.1], "bonds_at_the_saddle": "C–H 1.71 Å", "log10_prefactor": 13.8}, {"step": "cyclo[CCHCHCHCHCH]* → cyclo[CCCHCHCHCH]* + H*", "rev-vdW-DF2": [0.36, 0.97, 4.4, 6.0, 7.1], "r²SCAN+rVV10": [0.41, 1.06, 3.4, 5.1, 6.4], "optB88-vdW": [0.44, 1.01, 4.0, 5.6, 6.7], "RPBE": [0.45, 0.95, 4.6, 6.1, 7.2], "bonds_at_the_saddle": "C–H 1.68 Å", "log10_prefactor": 14.4}, {"step": "cyclo[CCCHCHCHCH]* → CCHCHCHCHC*", "rev-vdW-DF2": [-0.08, 1.04, 2.7, 4.5, 5.8], "r²SCAN+rVV10": [-0.1, 1.18, 1.2, 3.3, 4.8], "optB88-vdW": [-0.04, 1.09, 2.2, 4.1, 5.4], "RPBE": [0.34, 1.28, 0.1, 2.4, 4.0], "bonds_at_the_saddle": "C–C 1.90 Å", "log10_prefactor": 13.6}, {"step": "CCHCHCHCHC* → CCHCHCHCC* + H*", "rev-vdW-DF2": [0.48, 1.33, 0.8, 3.0, 4.6], "r²SCAN+rVV10": [0.55, 1.43, -0.2, 2.2, 3.9], "optB88-vdW": [0.51, 1.41, 0.0, 2.3, 4.0], "RPBE": [0.61, 1.41, 0.0, 2.3, 4.0], "bonds_at_the_saddle": "C–H 1.63 Å", "log10_prefactor": 14.7}, {"step": "2 H* → H2*", "times": "2", "rev-vdW-DF2": [0.11, 0.74, 6.3, 7.6, 8.5], "r²SCAN+rVV10": [0.14, 0.79, 5.8, 7.2, 8.2], "optB88-vdW": [0.07, 0.74, 6.3, 7.6, 8.6], "RPBE": [-0.01, 0.69, 6.8, 8.0, 8.9], "bonds_at_the_saddle": "H–H 1.36 Å", "log10_prefactor": 14.1}, {"step": "H2* → H2(g)", "times": "2", "rev-vdW-DF2": [0.38, 0.38, 11.3, 11.9, 12.2], "r²SCAN+rVV10": [0.42, 0.42, 10.9, 11.5, 12.0], "optB88-vdW": [0.36, 0.36, 11.6, 12.1, 12.4], "RPBE": [0.17, 0.17, 13.0, 13.1, 13.1], "log10_prefactor": 15.2}]}, {"dose": "SiH4", "sum": "Ti(cyclo[CCHCHCHCHCH])* + CCHCHCHCC* + SiH4(g) → TiSi(s) + 2 C6H6(g)", "steps": [{"step": "Ti(cyclo[CCHCHCHCHCH])* → Ti* + cyclo[CCHCHCHCHCH]*", "rev-vdW-DF2": [1.95, 2.17, -9.7, -5.6, -2.7], "r²SCAN+rVV10": [1.89, 2.15, -9.5, -5.4, -2.5], "optB88-vdW": [1.78, 1.98, -7.7, -4.0, -1.3], "RPBE": [1.75, 2.01, -8.0, -4.2, -1.5], "bonds_at_the_saddle": "Ti–C 3.07 Å", "log10_prefactor": 13.5}, {"step": "SiH4(g) → SiH4*", "rev-vdW-DF2": [-1.13, 0.0, 5.2, 5.1, 5.1], "r²SCAN+rVV10": [-1.2, 0.0, 5.2, 5.1, 5.1], "optB88-vdW": [-1.04, 0.0, 5.2, 5.1, 5.1], "RPBE": [-0.48, 0.0, 5.2, 5.1, 5.1]}, {"step": "SiH4* → SiH3* + H*", "rev-vdW-DF2": [-0.07, 0.27, 11.2, 11.6, 11.9], "r²SCAN+rVV10": [-0.09, 0.32, 10.7, 11.2, 11.5], "optB88-vdW": [-0.02, 0.3, 10.9, 11.4, 11.7], "RPBE": [0.03, 0.3, 11.0, 11.4, 11.7], "bonds_at_the_saddle": "Si–H 2.15 Å", "log10_prefactor": 14.0}, {"step": "SiH3* → SiH2* + H*", "rev-vdW-DF2": [0.07, 0.23, 11.3, 11.6, 11.9], "r²SCAN+rVV10": [0.11, 0.27, 10.8, 11.2, 11.6], "optB88-vdW": [0.09, 0.26, 10.9, 11.3, 11.6], "RPBE": [0.13, 0.25, 11.0, 11.4, 11.7], "bonds_at_the_saddle": "Si–H 1.98 Å", "log10_prefactor": 13.6}, {"step": "SiH2* → SiH* + H*", "rev-vdW-DF2": [0.24, 0.61, 7.6, 8.7, 9.4], "r²SCAN+rVV10": [0.31, 0.66, 7.2, 8.3, 9.1], "optB88-vdW": [0.26, 0.64, 7.3, 8.4, 9.2], "RPBE": [0.34, 0.63, 7.5, 8.6, 9.3], "bonds_at_the_saddle": "Si–H 2.12 Å", "log10_prefactor": 14.1}, {"step": "SiH* → Si* + H*", "rev-vdW-DF2": [-0.08, 0.28, 10.8, 11.2, 11.5], "r²SCAN+rVV10": [-0.12, 0.32, 10.4, 10.9, 11.3], "optB88-vdW": [-0.01, 0.36, 9.9, 10.5, 10.9], "RPBE": [-0.06, 0.32, 10.3, 10.8, 11.2], "bonds_at_the_saddle": "Si–H 2.03 Å", "log10_prefactor": 13.7}, {"step": "CCHCHCHCC* + H* → CCHCHCHCHC*", "rev-vdW-DF2": [-0.48, 0.86, 4.6, 6.2, 7.2], "r²SCAN+rVV10": [-0.55, 0.88, 4.4, 6.0, 7.1], "optB88-vdW": [-0.51, 0.9, 4.1, 5.8, 6.9], "RPBE": [-0.61, 0.8, 5.2, 6.7, 7.7], "bonds_at_the_saddle": "C–H 1.63 Å", "log10_prefactor": 13.7}, {"step": "CCHCHCHCHC* → cyclo[CCCHCHCHCH]*", "rev-vdW-DF2": [0.08, 1.12, 2.1, 4.2, 5.6], "r²SCAN+rVV10": [0.1, 1.28, 0.4, 2.8, 4.4], "optB88-vdW": [0.04, 1.13, 2.0, 4.1, 5.6], "RPBE": [-0.34, 0.95, 4.0, 5.7, 6.9], "bonds_at_the_saddle": "C–C 1.90 Å", "log10_prefactor": 14.0}, {"step": "cyclo[CCCHCHCHCH]* + H* → cyclo[CCHCHCHCHCH]*", "rev-vdW-DF2": [-0.36, 0.6, 6.8, 8.0, 8.7], "r²SCAN+rVV10": [-0.41, 0.65, 6.3, 7.6, 8.4], "optB88-vdW": [-0.44, 0.57, 7.2, 8.3, 9.0], "RPBE": [-0.45, 0.5, 8.0, 8.9, 9.5], "bonds_at_the_saddle": "C–H 1.68 Å", "log10_prefactor": 13.3}, {"step": "cyclo[CCHCHCHCHCH]* + H* → C6H6*", "times": "2", "rev-vdW-DF2": [-0.13, 1.06, 3.0, 5.0, 6.4], "r²SCAN+rVV10": [-0.13, 1.11, 2.4, 4.5, 6.0], "optB88-vdW": [-0.23, 1.01, 3.5, 5.4, 6.7], "RPBE": [-0.58, 0.54, 8.5, 9.5, 10.2], "bonds_at_the_saddle": "C–H 1.72 Å", "log10_prefactor": 14.3}, {"step": "C6H6* → C6H6(g)", "times": "2", "rev-vdW-DF2": [0.65, 0.65, 9.1, 10.1, 10.8], "r²SCAN+rVV10": [0.69, 0.69, 8.6, 9.7, 10.4], "optB88-vdW": [0.73, 0.73, 8.2, 9.4, 10.1], "RPBE": [-0.22, 0.0, 13.0, 13.1, 13.1], "log10_prefactor": 15.7}, {"step": "Ti* → Ti(s)", "reaction_energy_eV": {"rev-vdW-DF2": -1.12, "r²SCAN+rVV10": -0.99, "optB88-vdW": -1.12, "RPBE": -1.08}}, {"step": "1/2 Ti(s) + Si* → 1/2 TiSi2(s)", "times": "2", "reaction_energy_eV": {"rev-vdW-DF2": -1.04, "r²SCAN+rVV10": -1.15, "optB88-vdW": -0.98, "RPBE": -1.05}}, {"step": "TiSi2(s) → TiSi(s) + Si*", "reaction_energy_eV": {"rev-vdW-DF2": 0.32, "r²SCAN+rVV10": 0.33, "optB88-vdW": 0.24, "RPBE": 0.34}}]}]}, "competing_reactions": {"fastest_steps_of_each_reactant_and_ligand": {"Ti(C6H6)2*": [{"step": "Ti(C6H6)2* → Ti(cyclo[CCHCHCHCHCH])(C6H6)* + H*", "values": "as above"}, {"step": "Ti(C6H6)2* → Ti(C6H6)2(g)", "rev-vdW-DF2": [1.03, 1.03, 6.4, 8.1, 9.3], "r²SCAN+rVV10": [1.09, 1.09, 5.7, 7.5, 8.8], "optB88-vdW": [1.11, 1.11, 5.5, 7.4, 8.7], "RPBE": [-0.09, 0.0, 13.0, 13.1, 13.1], "log10_prefactor": 17.1}, {"step": "Ti(C6H6)2* → Ti(C6H6)* + C6H6*", "note": "Its top is the highest of several saddles.", "rev-vdW-DF2": [-0.76, 0.58, 6.1, 7.2, 7.9], "r²SCAN+rVV10": [-0.77, 0.6, 6.0, 7.0, 7.8], "optB88-vdW": [-0.79, 0.55, 6.5, 7.5, 8.1], "RPBE": [-0.53, 1.05, 1.2, 3.1, 4.4], "bonds_at_the_saddle": "Ti–C 2.35 Å", "log10_prefactor": 12.3}], "SiH4*": [{"step": "SiH4* → SiH3* + H*", "values": "as above"}, {"step": "SiH4* → SiH4(g)", "rev-vdW-DF2": [1.13, 1.13, 4.7, 6.7, 8.1], "r²SCAN+rVV10": [1.2, 1.2, 4.1, 6.2, 7.6], "optB88-vdW": [1.04, 1.04, 5.8, 7.6, 8.8], "RPBE": [0.48, 0.48, 11.7, 12.5, 13.0], "log10_prefactor": 16.7}], "C6H6*": [{"step": "C6H6* → C6H6(g)", "values": "as above"}, {"step": "C6H6* → cyclo[CCHCHCHCHCH]* + H*", "rev-vdW-DF2": [0.13, 1.19, 1.9, 3.8, 5.2], "r²SCAN+rVV10": [0.13, 1.24, 1.4, 3.4, 4.8], "optB88-vdW": [0.23, 1.24, 1.4, 3.4, 4.8], "RPBE": [0.58, 1.13, 2.6, 4.4, 5.7], "bonds_at_the_saddle": "C–H 1.72 Å", "log10_prefactor": 14.3}]}, "the_precursor_alone": {"about": "One dose and purge of the precursor on the clean face at 400 °C, in rev-vdW-DF2's simulation.", "gases_given_off_less_taken_up_per_nm2": {"H2(g)": 3.9, "Ti(C6H6)2(g)": -1.7, "C2H2(g)": 0.026, "C6H6(g)": 0.025}, "left_on_each_nm2": {"Ti(cyclo[CCHCHCHCHCH])*": 1.7, "CCHCHCHCC*": 1.3, "CCC*": 0.71, "Si*": 0.31}, "one_of_its_routes": "Ti(C6H6)2(g) → Ti(cyclo[CCHCHCHCHCH])* + CCHCHCHCC* + 2 H2(g)", "steps": [{"step": "Ti(C6H6)2(g) → Ti(C6H6)2*", "values": "as above"}, {"step": "Ti(C6H6)2* → Ti(cyclo[CCHCHCHCHCH])(C6H6)* + H*", "values": "as above"}, {"step": "Ti(cyclo[CCHCHCHCHCH])(C6H6)* → Ti(C6H6)* + cyclo[CCHCHCHCHCH]*", "values": "as above"}, {"step": "Ti(C6H6)* → Ti(cyclo[CCHCHCHCHCH])* + H*", "values": "as above"}, {"step": "cyclo[CCHCHCHCHCH]* → cyclo[CCCHCHCHCH]* + H*", "values": "as above"}, {"step": "cyclo[CCCHCHCHCH]* → CCHCHCHCHC*", "values": "as above"}, {"step": "CCHCHCHCHC* → CCHCHCHCC* + H*", "values": "as above"}, {"step": "2 H* → H2*", "times": "2", "values": "as above"}, {"step": "H2* → H2(g)", "times": "2", "values": "as above"}]}, "by_thermodynamics": {"about": "Each reactant's most favourable overall reaction by itself or with the film, whatever its rate, among the calculated solids and this network's gases, by rev-vdW-DF2's free energy at 300 °C.", "Ti(C6H6)2": {"reaction": "22 TiSi(s) + Ti(C6H6)2(g) → 11 TiSi2(s) + 12 TiC(s) + 6 H2(g)", "electronic energy, and free energy at 200, 300 and 400 °C with each gas at 1 bar, in eV": {"rev-vdW-DF2": [-7.41, -11.7, -12.28, -12.86], "r²SCAN+rVV10": [-7.01, -11.31, -11.89, -12.47], "optB88-vdW": [-7.1, -11.39, -11.97, -12.55], "RPBE": [-2.75, -7.04, -7.62, -8.2]}, "agreement": "The functionals agree on the sign at 300 °C, where they differ by up to 4.66 eV, or 43% of its mean size."}, "SiH4": {"reaction": "TiSi(s) + SiH4(g) → TiSi2(s) + 2 H2(g)", "electronic energy, and free energy at 200, 300 and 400 °C with each gas at 1 bar, in eV": {"rev-vdW-DF2": [-0.32, -0.86, -0.96, -1.06], "r²SCAN+rVV10": [-0.2, -0.74, -0.84, -0.94], "optB88-vdW": [-0.1, -0.64, -0.74, -0.84], "RPBE": [-0.08, -0.61, -0.71, -0.82]}, "agreement": "The functionals agree on the sign at 300 °C, where they differ by up to 0.25 eV, or 31% of its mean size."}}, "decomposition_in_the_gas": {"method": "Single points in Gaussian bases in our DFT code, on PBE0-D3(BJ) structures, for the single steps that a search with the learned potential OrbMol-v2 found likeliest. Saddles have transition-state theory's rates, and bonds that break without one a ceiling, from rejoining at every collision. The rates are for 10 Pa of the vapour in 100 Pa of N2, and are forward ones alone, so less is lost where the products rejoin. Surfaces, chains and routes of several steps aren't counted, and can be far faster. Against 5 measured rates of silanes' and aluminium alkyls' eliminations at high pressure, the rates were off by a mean factor of 18.1 in ωB97M-V, 19.8 in PBE0-D3(BJ) and 86.0 in r²SCAN-D4. As free-energy barriers, in ωB97M-V, 8 differences between them of over 0.2 eV (0.68 on average) were 29% off, and 100% had the right sign. So ωB97M-V missed our pass mark (tenfold, with differences under 50% off and 85% right in sign). No transition metal's rate was checked, nor the slowing at low pressure. These rates aren't in the simulation.", "Ti(C6H6)2": {"fastest_at_400_°C": "Ti(C6H6)2 → Ti(C6H6) + C6H6", "doubts": ["Some of these results are doubtful; see the notes after them."], "log10 of a ceiling on the calculated channels' forward rate per second at 200, 300 and 400 °C": {"ωB97M-V": [-10.7, -5.3, -1.5], "PBE0-D3(BJ)": [-13.1, -7.3, -3.2], "r²SCAN-D4": [-14.2, -8.2, -4.0], "ωB97M(2)": [-18.5, -11.7, -7.0], "CCSD(T)": [-18.9, -12.1, -7.3]}, "notes_on_the_results": {"doubts": ["The fastest channel, Ti(C6H6)2 → Ti(C6H6) + C6H6, needs a change of spin, so its real rate may be lower by many powers of ten.", "ωB97M-V's energy of Ti(C6H6)2 → Ti(C6H6) + C6H6 is 75 kJ/mol below CCSD(T)'s 360 (both electronic), so the main value is unsure.", "The energy of Ti(C6H6)2 → Ti(C6H6) + C6H6 by ωB97M(2) lies 39 kJ/mol outside the other functionals' 286 to 318 (all electronic). Either side may be wrong."]}}, "SiH4": {"fastest_at_400_°C": "SiH4 → SiH2 + H2", "doubts": ["This molecule is one of the check's. At 837 °C and high pressure, ωB97M-V's rate for single molecules is 7.4 times too slow."], "log10 of the calculated channels' forward rate per second at 200, 300 and 400 °C": {"ωB97M-V": [-13.9, -9.4, -6.3], "PBE0-D3(BJ)": [-14.8, -10.2, -6.9], "r²SCAN-D4": [-15.2, -10.5, -7.2], "ωB97M(2)": [-14.9, -10.2, -7.0], "CCSD(T)": [-14.4, -9.8, -6.7]}}}}, "simulated_growth": {"about": "Simulated every 25 °C. Growth is the metal's atoms a nm² in the last cycle, and counts from 0.15. It's unlimited, as in chemical vapour deposition, if it's over 30 or if a dose of the precursor by itself still deposits over a quarter as much after 200 to 1,900 s of it, on the shared steps, which lack any traps or routes that this cycle's add. That deposit may then still be changing, by tenfold or more. What one reactant deposits otherwise is named at about that share, and etching is a net loss of the metal. Such rates assume an endless supply of gas. Self-limited growth needn't be saturated, since the cycle may clear the residues that stop a reactant by itself. A window is where growth is self-limited, the metal's share of the deposit is within 9 at.% of the film's, the precursor doesn't go on depositing with its residues, and no foreign solid is named. One is named only if it's favoured at the end of every dose (in unlimited growth, of the precursor's), among the elements and the incomplete set of compounds, nearly all binary, that were calculated. The face also has to hold over one atom a nm² of each of its foreign elements, even if only in whole ligands, so a solid may be favoured within a window too. Of several, the one that gains most for each of its atoms is named, though another may be more stable. All four functionals put every checked deposition from a halide, a carbonyl or RuO4 too far uphill, by about half of its enthalpy's mean size, so a lack of growth, or etching, may be false even where they agree.", "doubt": "The precursor's carbon has no sink in the model's main runs, so any that stays shuts the face, and limits the growth by assumption. A lack of deposition by the precursor alone, or a window's upper end, is therefore no sign that it's stable. In the other limit, if its carbon can also become graphite with no barrier, which may be too easy, the precursor alone first goes on depositing at 425 °C in rev-vdW-DF2. Only bare C atoms and chains become graphite, so any other fragments can jam the face, and delay that by over 100 K.", "rev-vdW-DF2": {"outcomes": {"50 to 400 °C": "no growth of TiSi, with solid SiC favoured", "425 to 500 °C": "no growth of TiSi, with solid C favoured", "525 to 650 °C": "no growth of TiSi, with solid SiC favoured"}, "°C": [100, 150, 200, 250, 300, 350, 400], "Ti in a cycle": [0, 0, 0, 0, 0, 0, 0], "Si in a cycle": [0, 0, 0, 0, 0, 0.0058, 0], "Ti from the precursor alone, with no sink for its carbon": [0, 0, 0, 0, 0, 0, 0.015], "Ti from the precursor alone, if its residues can form solids, and its carbon graphite, with no barrier": [0, 0, 0, 0, 0, 0, 0.042], "still_changing_in_the_last_cycle": "375 to 400 °C", "C left in broken ligands by its first dose": [21, 21, 21, 21, 21, 21, 20], "at_400_°C_where_the_cycles_give_no_growth": {"left_on_each_nm2": {"Si*": 15, "CCC*": 4.0, "CCHCHCHCC*": 1.1}}}, "r²SCAN+rVV10": {"outcomes": {"50 to 650 °C": "no growth of TiSi, with solid SiC favoured"}, "°C": [100, 150, 200, 250, 300, 350, 400], "Ti in a cycle": [0, 0, 0, 0, 0, 0, 0], "Si in a cycle": [0, 0, 0, 0, 0, 0.0079, 0], "Ti from the precursor alone, with no sink for its carbon": [0, 0, 0, 0, 0, 0, 0.018], "Ti from the precursor alone, if its residues can form solids, and its carbon graphite, with no barrier": [0, 0, 0, 0, 0, 0, 0.06], "still_changing_in_the_last_cycle": "375 °C", "C left in broken ligands by its first dose": [16, 21, 21, 21, 21, 21, 20], "at_400_°C_where_the_cycles_give_no_growth": {"left_on_each_nm2": {"Si*": 15, "CCC*": 3.4, "CCHCHCHCC*": 1.5}}}, "optB88-vdW": {"outcomes": {"50 to 650 °C": "no growth of TiSi, with solid SiC favoured"}, "°C": [100, 150, 200, 250, 300, 350, 400], "Ti in a cycle": [0, 0, 0, 0, 0, 0, 0], "Si in a cycle": [0, 0, 0, 0, 0.007, 0, 0], "Ti from the precursor alone, with no sink for its carbon": [0, 0, 0, 0, 0, 0.02, 0], "Ti from the precursor alone, if its residues can form solids, and its carbon graphite, with no barrier": [0, 0, 0, 0, 0, 0.062, 0.97], "still_changing_in_the_last_cycle": "325 °C", "C left in broken ligands by its first dose": [20, 21, 21, 21, 20, 20, 20], "at_400_°C_where_the_cycles_give_no_growth": {"left_on_each_nm2": {"Si*": 15, "CCC*": 5.2, "CCHCHCHCC*": 0.12}}}, "RPBE": {"outcomes": {"50 to 650 °C": "no growth of TiSi"}, "°C": [100, 150, 200, 250, 300, 350, 400], "Ti in a cycle": [0, 0, 0, 0, 0, 0, 0], "Si in a cycle": [0, 0, 0, 0, 0, 0, 0], "Ti from the precursor alone, with no sink for its carbon": [0, 0, 0, 0, 0, 0, 0], "Ti from the precursor alone, if its residues can form solids, and its carbon graphite, with no barrier": [0, 0, 0, 0, 0, 0, 0], "C left in broken ligands by its first dose": [0, 0, 0, 0, 0, 0, 0], "at_400_°C_where_the_cycles_give_no_growth": {"left_on_each_nm2": {"Si*": 14}, "most_limiting_step": "Ti(C6H6)2* → Ti(C6H6)* + C6H6*, in the dose and purge of Ti(C6H6)2. Its barrier on the bare face is 1.05 eV. Made ten times faster both ways, it raises the growth a few cycles later from 1.2e-08 to 7.1e-08, the most of 24 tried that pile up no residue. Over the last 20 of 200 more cycles the mean growth is 7.9e-08 with that haste, and 1.2e-08 without."}}, "rev-vdW-DF2, if every adsorbate crowds every other": {"50 to 175 °C": "no growth of TiSi", "200 to 375 °C": "no growth of TiSi, with solid SiC favoured", "400 to 650 °C": "no growth of TiSi"}}, "one_simulated_cycle": {"about": "Cycle 100 of rev-vdW-DF2's simulation at 400 °C, on each nm². Only the largest amounts are given.", "doses": [{"dose": "Ti(C6H6)2", "gases_given_off_less_taken_up": {}, "left_after_its_purge": {"Si*": 15, "CCC*": 4.0, "CCHCHCHCC*": 1.1}, "change_in_solids": {}}, {"dose": "SiH4", "gases_given_off_less_taken_up": {"H2(g)": 0.0097}, "left_after_its_purge": {"Si*": 15, "CCC*": 4.0, "CCHCHCHCC*": 1.1}, "change_in_solids": {}}]}, "simulated_window_up_to_400_°C": {"rev-vdW-DF2": "none", "r²SCAN+rVV10": "none", "optB88-vdW": "none", "RPBE": "none", "agreement": "No functional has one.", "rev-vdW-DF2, if every adsorbate crowds every other": "none"}}